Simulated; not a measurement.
{"formula": "KSr2PuO6", "space_group": "P2_1/c", "property": "relaxed structure and formation energy", "method": {"name": "r²SCAN+U (U = 1 eV on Pu)", "program": "dft", "known_error": "On 18 oxides and halides of Np and Pu in our tests, each left out of the fit of its elements' energies, it missed measured formation enthalpies by 0.04 eV per atom on average, but, partly against estimated enthalpies, it put some halides 0.05 to 0.27 too low."}, "notes": ["A learned potential took the relaxation's first steps, and DFT finished it. No distortion of lower symmetry was looked for, except any that an order of spins or orbitals brings, so the crystal may be unstable against one.", "The values with spin–orbit coupling rest on a further run, with no atom moved and the spins started along c. All the others leave it out.", "The hull is built from a list of measured and predicted phases of these elements, in the same method. Most of those were relaxed by a learned potential and then loosely by DFT, which in a few left the potential's cell as it was.", "The energies of the metals with a U, and of O₂, F₂ and Cl₂, each have a shift that is fitted to measured formation enthalpies.", "The density takes Pu's mass number as 244.", "A label such as O1 counts that element's sites, in the structure's order.", "The formation energy is relative to bcc K, fcc Sr (ferromagnetic in r²SCAN, unlike the real metal; the moments lower that metal by about 8 meV per Sr atom), Pu's fitted energy and O₂'s fitted energy.", "Our list of phases has no other structure of this formula, so none was compared.", "The moments on plutonium are the spins alone, without the orbital moment, which opposes the spin and is usually as large or larger. The real moments on plutonium, and their order, may be quite different, or they may vanish.", "Plutonium has no stable isotope, so this crystal is radioactive.", "The formation energy isn't corrected for spin–orbit coupling.", "In our tests on NpO₂ and PuO₂, the gap in r²SCAN+U was 0.9 to 1.4 eV too narrow (against the measured gaps in McCleskey et al., J. Appl. Phys. 113, 013515, 2013).", "With spin–orbit coupling a gap in r²SCAN+U is usually too narrow, so it needn't be nearer the real one than the gap without.", "r²SCAN+U can choose the wrong magnetic order, or give one to a crystal that really has none."], "caution": "Some of these results are doubtful; see the notes after them.", "values": {"formation_energy_eV_per_atom": -2.752, "energy_above_hull_meV_per_atom": 0, "band_gap_eV": 2.3, "gap_is_direct": false, "least_direct_gap_eV": 2.42, "density_g_per_cm3": 5.64, "volume_Å3_per_atom": 16.33, "magnetic_order": "ferromagnetic", "kind_of_order_is_decided_in_this_method": false, "net_moment_μB_per_formula_unit": 1.0, "band_gap_with_spin_orbit_eV": 1.82, "dimensions_of_bonding": 3, "is_polar": false, "nearest_neighbours_Å": {"Pu–O": 1.98, "Sr–O": 2.49, "K–O": 2.54}, "neighbours": {"K": "6 O (2 at 2.54 and 4 at 2.74 Å) [KO₆ octahedron, angles 77 to 103°]", "Sr": "7 O at 2.49 to 3.08 Å [1 more O at 3.59 Å]", "Pu": "6 O (2 at 1.98, 2 at 2.00 and 2 at 2.03 Å) [PuO₆ octahedron]", "O1": "1 Pu at 1.98 Å, 3 Sr (1 at 2.52, 1 at 2.79 and 1 at 3.08 Å) and 1 K at 2.54 Å", "O2": "1 Pu at 2.03 Å, 2 Sr at 2.50 and 2.63 Å and 1 K at 2.74 Å", "O3": "1 Pu at 2.00 Å, 2 Sr at 2.49 and 2.50 Å and 1 K at 2.74 Å"}, "shortest_distances_of_other_pairs_Å": {"K–Sr": 3.5, "Sr–Pu": 3.58}, "lowest_mixture_of_other_formulas": [{"formula": "Sr2PuO5", "space_group": "P2_1/c", "share_of_atoms": 0.457, "formation_energy_eV_per_atom": -3.068, "structure_is_by_analogy": true}, {"formula": "Sr3PuO6", "space_group": "R-3", "share_of_atoms": 0.286, "formation_energy_eV_per_atom": -3.084, "structure_is_from": "Alexandria"}, {"formula": "K5PuO6", "space_group": "C2/m", "share_of_atoms": 0.171, "formation_energy_eV_per_atom": -2.103, "structure_is_from": "Alexandria"}, {"formula": "KO2", "space_group": "Immm", "share_of_atoms": 0.086, "formation_energy_eV_per_atom": -1.043, "structure_is_by_analogy": true}], "energy_above_that_mixture_meV_per_atom": -18}, "structure": {"cell": {"a": 5.971, "b": 6.35, "c": 10.328, "beta": 123.47}, "sites": [["K", "2a", 0, 0, 0], ["Sr", "4e", 0.2164, 0.0496, 0.7338], ["Pu", "2d", 0.5, 0, 0.5], ["O", "4e", 0.1873, 0.1621, 0.4641], ["O", "4e", 0.2462, 0.7483, 0.8988], ["O", "4e", 0.4236, 0.0924, 0.2941]], "relaxed_in": "r²SCAN+U (U = 1 eV on Pu)", "before_relaxation": {"source": "a calculated one from the Alexandria database", "space_group": "P2_1/c", "cell": {"a": 6.024, "b": 6.4, "c": 10.567, "beta": 123.4}, "sites": [["K", "2a", 0, 0, 0], ["Sr", "4e", 0.2155, 0.0425, 0.7287], ["Pu", "2d", 0.5, 0, 0.5], ["O", "4e", 0.189, 0.1596, 0.4698], ["O", "4e", 0.2434, 0.7439, 0.8933], ["O", "4e", 0.4265, 0.1026, 0.2992]]}}, "notes_on_the_results": {"notes": ["The lowest orders that were compared lie within 1 meV per magnetic atom of each other, so in this method the crystal would order only below about 10 K, if at all, unless other pairs of spins couple more strongly.", "Through its 7 O, Sr shares edges with 3 Sr and 3 Pu, and corners with 4 Sr and 1 Pu. Through its 6 O, Pu shares edges with 6 Sr, and corners with 2 Sr. That count leaves out K.", "The relaxed crystal is itself among the listed phases, one from Alexandria.", "The magnetic order is undecided, since the lowest states are too close to rank with confidence.", "The gap depends on the order: in r²SCAN+U and on the same k-points, another state, with opposed spins and no net moment, has a gap that is 0.06 eV wider.", "Occupations of the f shells' natural orbitals, out of 1 for each spin, with U = 1 eV on Pu: Pu, majority 0.99, 0.53, 0.52, 0.50, 0.23, 0.22, 0.20 and minority 0.38, 0.36, 0.34, 0.20 × 2, 0.18, 0.00. These 5f orbitals are found without spin–orbit coupling, which would mix them, so the real states are combinations of them.", "The electrons with a U may settle in several states, and this is the lowest that a search found in this cell.", "The band gap runs from the top of the valence bands at Γ in the minority spin to the bottom of the conduction bands at the zone-boundary point k = (0, 0.5, 0.5) in the other. The least direct gap within one spin lies at Γ. Here k is in the reciprocal axes of the conventional cell."]}, "run_times": {"relaxation_and_ground_state": ["The learned potential PET-OMat, first guess at the structure, which DFT may not use (20 atoms): 14 s on 4 vCPUs (AMD EPYC).", "r²SCAN+U single point, 9 runs (20 atoms): from 30 s (36 k-points, light settings) to 1.9 min (36 k-points, spin-polarised) on 4 vCPUs (Intel Xeon), summing to 12 min.", "r²SCAN+U single point, 12 runs (spin-polarised): from 22 s (40 atoms, 18 k-points, light settings) to 3.5 min (40 atoms, 80 k-points) on 16 vCPUs (Intel Xeon), summing to 13 min.", "r²SCAN+U search for the lowest filling of the orbitals, 2 runs (20 atoms, 8 k-points, spin-polarised, light settings): 51 s to 3.6 min each on 4 vCPUs (Intel Xeon).", "r²SCAN+U relaxation (20 atoms, 36 k-points, spin-polarised, 8 steps): 2.9 min on 16 vCPUs (Intel Xeon).", "r²SCAN+U single point with band energies, 3 runs (20 atoms, spin-polarised): from 22 s (24 k-points, bands at 17 k-points) to 2.1 min (160 k-points, bands at 37 k-points) on 16 vCPUs, summing to 3.6 min.", "r²SCAN+U+SOC single point with band energies, 2 runs (20 atoms, 24 k-points): 3.1 min (bands at 17 k-points) and 13 min (with a search for the band edges over many further k-points) on 16 vCPUs (Intel Xeon).", "Together these used 11 vCPU-hours."]}}